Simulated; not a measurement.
{"formula": "ScFe4P12", "space_group": "Im-3", "property": "plasma frequency and Fermi velocity", "method": {"name": "r²SCAN", "program": "The DFT code and BoltzTraP2 26.3.1", "known_error": "In our tests on 28 metals, its plasma frequencies missed the measured ones by 13% in the median and were mostly too high, most of all in the magnets Fe and FeSn, at 1.7 and 2.6 times the measured."}, "notes": ["BoltzTraP2 interpolated the bands from 57 irreducible k-points. The sums over the Fermi surface are at 300 K, without spin–orbit coupling. The plasma frequency is Drude's, unscreened. All electrons are taken to have one mean free path λ, which isn't calculated. Correlations that make electrons heavier are left out.", "The remaining notes are on the crystal's structure and ground state.", "r²SCAN puts the magnetic metals Cr, Fe and Co too low in energy beside many of their compounds, so one that has been made can seem unstable, most of all where that element is among its competing phases."], "structure": {"cell": {"a": 7.722}, "sites": [["Sc", "2a", 0, 0, 0], ["Fe", "8c", 0.25, 0.25, 0.25], ["P", "24g", 0, 0.1486, 0.3506]], "relaxed_in": "r²SCAN", "starting_structure": "a calculated one from the Alexandria database"}, "values": {"plasma_frequency_eV": 1.6, "rms_fermi_velocity_1e5_m_per_s": 1.73, "resistivity_times_mean_free_path_1e-16_ohm_m2": 39.0}, "ground_state": {"method": "r²SCAN", "program": "dft", "energy_above_hull_meV_per_atom": 71, "magnetic_order": "none"}, "notes_on_the_results": {"notes": ["On their own k-mesh, these sums have 0.44 states per eV and atom at the Fermi level."]}, "run_times": {"this_property": ["r²SCAN single point with band energies (17 atoms, 6×6×6 k-mesh, bands at 24 k-points): 12 s on 4 vCPUs (AMD EPYC).", "r²SCAN single point with band energies, 2 runs (17 atoms, 6×6×6 k-mesh): 8 s (bands at 57 k-points) and 26 s (bands at 320 k-points) on 16 vCPUs (AMD EPYC).", "BoltzTraP2, band interpolation and Boltzmann transport, 2 runs (17 atoms, 7 bands): 3 s (24 irreducible k-points) and 3 s (57 irreducible k-points) on 4 vCPUs (AMD EPYC).", "Together these used 10 vCPU-minutes."]}}